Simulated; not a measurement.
{"formula": "Sr3(SH)4S", "space_group": "P-3m1", "property": "effective masses", "method": {"name": "r²SCAN+rVV10 without spin–orbit coupling or phonons, as the bare bands' conductivity masses, averaged over each edge's carriers at 300 K", "program": "The DFT code and BoltzTraP2 26.3.1", "known_error": "In our tests against HSE06 with spin–orbit coupling, r²SCAN's mean masses were 8% off for the electrons of 12 semiconductors and 13% off for the holes of nine, which were mostly too light."}, "notes": ["A carrier's mass is the harmonic mean over directions.", "The distance to the next band is the least at one k-point, among the states within 0.1 eV of the edge.", "Spin–orbit coupling splits a degenerate valence top, and can make the holes' density-of-states mass lighter.", "The remaining notes are on the crystal's structure and ground state.", "The gap in r²SCAN+rVV10 is typically 20 to 30% too narrow, by our tests."], "values": {"electron_mass_mₑ": 0.86, "electron_masses_by_direction_mₑ": {"in the ab plane": 0.61, "along c": 4.9}, "electron_density_of_states_mass_mₑ": 2.2, "effective_density_of_conduction_states_at_300_K_per_cm3": 7.9e+19, "conduction_bottom_at": "M", "distance_to_the_next_conduction_band_eV": 0.52, "hole_mass_mₑ": 1.6, "hole_masses_by_direction_mₑ": {"in the ab plane": 1.1, "along c": 6.2}, "hole_density_of_states_mass_mₑ": 2.5, "effective_density_of_valence_states_at_300_K_per_cm3": 9.9e+19, "valence_top_at": "Γ", "distance_to_the_next_valence_band_eV": 0.0}, "structure": {"cell": {"a": 4.486, "c": 15.626}, "sites": [["Sr", "1a", 0, 0, 0], ["Sr", "2d", "1/3", "2/3", 0.3918], ["H", "2d", "1/3", "2/3", 0.1777], ["H", "2d", "1/3", "2/3", 0.7865], ["S", "1b", 0, 0, 0.5], ["S", "2d", "1/3", "2/3", 0.0919], ["S", "2d", "1/3", "2/3", 0.7006]], "relaxed_in": "r²SCAN+rVV10", "starting_structure": "a calculated one, made by putting other elements into a structure from the Materials Project or the Crystallography Open Database and relaxing it with the learned potential PET-OMat"}, "ground_state": {"method": "r²SCAN+rVV10", "program": "dft", "energy_above_hull_meV_per_atom": 57, "magnetic_order": "none"}, "notes_on_the_results": {"notes": ["Two bands meet at the valence top, to within 5 meV."]}, "run_times": {"this_property": ["r²SCAN+rVV10 single point with band energies (12 atoms, 36 k-points, bands at 27 k-points): 15 s on 4 vCPUs (Intel Xeon).", "r²SCAN+rVV10 single point with band energies, 5 runs (12 atoms, 36 k-points): from 9 s (bands at 250 k-points) to 15 s (bands at 320 k-points) on 16 vCPUs (Intel Xeon), summing to 56 s.", "BoltzTraP2, band interpolation and Boltzmann transport (12 atoms, 6 bands, 537 irreducible k-points): 17 s on 4 vCPUs (AMD EPYC).", "Together these used 17 vCPU-minutes."]}}